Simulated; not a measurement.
{"material": "amorphous La₀.₉Ca₀.₁O₁.₄₅ on GaN", "family": "amorphous insulators on GaN and silicon carbide", "design": {"channel": "GaN", "host": "La", "guest": "Ca", "share": 0.1, "nitrogen": 0}, "what": "band alignment of amorphous La₀.₉Ca₀.₁O₁.₄₅ on GaN(0001)", "method": "The line-up is the mean of 10 stacks in r²SCAN, and the insulator's edges are the median of 6 vibrating cells in dielectric-dependent PBE0. All were quenched with the learned potential PET-MAD. The channel's edges are HSE06's, with spin–orbit coupling. The code is our DFT code, but for the channel's lattice and spin–orbit shift and the permittivity, which are VASP's. The interfaces are abrupt, with no interlayer. A stack has a gap if r²SCAN gives it over 0.3 eV at its one k-point. The others are averaged in, and the barriers are unsound if they are the majority. The optical permittivity is from r²SCAN in VASP.", "check_against_measurements": {"summary": "Barriers for holes were compared with 18 photoemission values from three groups, mostly of simple oxides on GaN. A change of insulator within one group's values was 0.63 eV off, against 1.03 eV for predicting no change, but among the metal oxides alone it was hardly better than predicting no change. Barriers for electrons failed the same check (1.6 eV off, no better than no change), and oxynitrides, the interface's own dipole and the other properties are unchecked.", "properties": {"barrier for holes": {"bar": "missed, with an error in a change of 0.63 eV, where 0.5 was allowed and predicting no change gives 1.03", "least_change_taken_as_resolved": "0.65 eV"}}, "failed": {"barrier for electrons": "an error in a change of 1.63 eV, against a bar of 0.50 and 1.60 for predicting no change"}}, "known_limit": "Against 12 measured cases on GaN and SiC, ten of this method's conduction edges were within about 0.8 eV, as often high as low. MgO's was about 3 eV too low, and that of an oxide of Al and Ti 1.5 eV too high. So a change in the barrier for electrons between insulators was no better than predicting none.", "caveats": ["By our own rule, a cell is partly crystallised if its cations' strongest Bragg peak is over half a perfect crystal's. Glassy ones have 0.15 to 0.4 of it, and some lie between.", "The hybrid's gaps of these glasses can miss those of real films by about 2 eV either way. Silica's is 9.9 eV against a measured 8.9 (Afanas'ev and Stesmans, 2000), and MgO's barriers on GaN are 2.3 eV for holes and 0.1 for electrons, against a measured 1.2 and 2.8 (Supardan and colleagues, 2019)."], "against_photoemission": "This very pair wasn't compared. In the check's La₂O₃ on GaN, the barrier for holes is 0.97 eV below one group's measured value. This design may miss by another amount.", "percent_of_stacks_with_a_gap": 100.0, "channel_gap_ev": 3.154, "values": {"electron_barrier_ev": 1.456, "hole_barrier_ev": 0.152, "insulator_gap_ev": 4.762, "density_g_cm3": 5.599, "optical_permittivity": 4.005}, "standard_errors_of_sampling": {"electron_barrier_ev": 0.137, "hole_barrier_ev": 0.119, "insulator_gap_ev": 0.101, "density_g_cm3": 0.077, "optical_permittivity": 0.047}, "partly_crystallised_but_counted_with_the_rest": {"stacks": "0 of 10", "cells_of_the_glass": "1 of 6"}, "definitions": "The barrier for holes is the channel's valence edge less the insulator's, and that for electrons is the insulator's conduction edge less the channel's. By our own rule, the glass's valence edge passes over one filled level for every 20 anions, which in oxides usually puts it 0.2 to 0.7 eV under the highest, and with nitrogen can put it further. Its conduction edge passes over up to as many empty levels that are spread over fewer than ten atoms.", "run_times": ["r²SCAN and HSE06 on the channel's crystal in our DFT code (4 atoms): 11 s on 16 vCPUs (Intel Xeon).", "melt, quench and vibrations of the glass with PET-MAD, 6 runs (93 atoms): 1,670 to 1,795 s each on 4 vCPUs (AMD EPYC).", "r²SCAN relaxation of the glass in our DFT code, 6 runs (93 atoms): 299 to 1,258 s each on 16 vCPUs (AMD EPYC, Intel Xeon).", "levels of the glass in our DFT code, once with HSE06 and twice with dielectric-dependent PBE0, 6 runs (93 atoms): 325 to 815 s each on 16 vCPUs (AMD EPYC, Intel Xeon).", "melt and quench of the insulator on the channel with PET-MAD, 10 runs (275 atoms): 1,062 to 3,047 s each on 16 vCPUs (AMD EPYC).", "r²SCAN relaxation of the stack in our DFT code, 10 runs (365 atoms): 482 to 2,438 s each on 16 vCPUs (AMD EPYC, Intel Xeon)."]}